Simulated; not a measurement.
{"fragment": "BHOC(CF3)(CHC(CF3)(O))", "formula": "BC5H2O2F6", "face": "Ir(111)", "about": "Part of a network of reactions for the thermal atomic layer deposition of Ir on itself. The slab was cut from the crystal at rev-vdW-DF2's lattice (a = 3.859 Å), and is 11.1 Å thick, with its lowest 67% of atoms held. In rev-vdW-DF2's tests of this slab with Cl, CO and an adatom, a finer k-mesh than the energies' moved an energy of adsorption by up to 0.02 eV (1.0%), a wider cell (where the site was the same) by 0.05 eV (2.3%), and more held layers by 0.06 eV (2.9%), where the percentages are of those energies' mean size.", "method": "Plane-wave PAW DFT. rev-vdW-DF2 made the structures and vibrations, from starts that learned potentials proposed, and r²SCAN+rVV10, optB88-vdW and RPBE are single points on those structures. optB88-vdW is close kin to rev-vdW-DF2, so their agreement shows little, and RPBE has no dispersion, so it binds large fragments too weakly. A star marks what is adsorbed. Each fragment is alone in its cell on a clean face, where a film that grows is crowded and rough. Energies are electronic, with no zero-point energy unless they say so. The slab is Ir150, with its lowest 100 atoms held, in a cell of 1.61 nm² by 30 Å, with a dipole correction. Its k-mesh is 2×2 shifted for structures and 3×3 shifted for energies, which are extrapolated from a Gaussian smearing of 0.2 eV. Each energy had a search for lower electronic states. rev-vdW-DF2's also tested for a magnet, and the other methods have spin only where it found one. Free molecules and solids were relaxed in rev-vdW-DF2 too, in cells and meshes of their own, and each method has one cutoff for them and the slab. Atoms count as bonded within 1.22 times the sum of their covalent radii plus 0.1 Å, and hollows of different stacking aren't told apart. Wavenumbers are with the slab held still, so by the reduced mass the stretch of a bond to one of its atoms is too low, by up to about half where that atom is much the lighter.", "search": "The learned potential PET-MAD relaxed 112 starts, which were made by docking it at random sites. It then tried 96 changes to the lowest. Another learned potential relaxed 144 more starts. DFT relaxed 5 of the proposed structures.", "known_errors": ["Against 9 binding energies of H, O and small molecules on Ru, Rh and Ir, derived from measurements, the mean absolute error was 0.33 eV (29% of the mean size) in rev-vdW-DF2, 0.49 (43%) in r²SCAN+rVV10, 0.33 (29%) in optB88-vdW and 0.29 (25%) in RPBE. In rev-vdW-DF2, all of them were too strong. RPBE's error is mostly that of NH₃ and two alkanes, which it binds too weakly or not at all. In rev-vdW-DF2, 7 differences between them of over 0.2 eV (0.61 on average) were 25% off, and 100% had the right sign. So rev-vdW-DF2 missed our pass mark (0.2 eV and 25%, with differences under 50% off and 85% right in sign). Trends between faces are barely tested. No measured case had a halogen, a precursor or a large ligand, or was on Mo or a compound.", "A random 75 early fragments were searched again, about three times as hard and from another seed. In rev-vdW-DF2 that found a state over 0.1 eV lower (3% of a mean formation energy) in 6 of them, by at most 0.8 eV. The larger ones among them had had about 50 to 65 starts on PET-MAD, where later ones have 112."], "first_starts_that_became_something_else_on_PET-MAD": {"BOC(CF3)(CHC(CF3)(O))* + H*": 79, "cyclo[BHOC(CF3)CHC(CF3)O]*": 5, "BFOC(CF2)(CHC(CF3)(O))* + H*": 3, "cyclo[BC(CF3)(CHC(CF3)(O))O]* + H*": 3, "others": 6}, "formation_energy_eV": {"reaction": "BH3(g) + 2 H2O(g) + 5 CH4(g) + 6 HF(g) → BHOC(CF3)(CHC(CF3)(O))* + 15.5 H2(g)", "rev-vdW-DF2": 6.22, "r²SCAN+rVV10": 6.4, "optB88-vdW": 6.0, "RPBE": 10.15, "range": "4.15 eV, 58% of their mean size (0.40 eV without RPBE)", "signs": "agree"}, "in_rev-vdW-DF2": {"bonded": "B to 1 Ir; C to 1 Ir (×3); O to 1 Ir", "bonds_to_the_slab_Å": {"B1–Ir(s)": [2.08], "C4–Ir(s)": [2.15], "C5–Ir(s)": [2.19], "C7–Ir(s)": [2.16], "O8–Ir(s)": [2.03]}, "own_bonds_Å": {"B1–H2": 1.2, "B1–O3": 1.37, "O3–C4": 1.39, "C4–C5": 1.45, "C5–C7": 1.49, "C7–O8": 1.37, "C7–C9": 1.54, "C9–F10": 1.36, "C9–F11": 1.36, "C9–F12": 1.35, "C4–C13": 1.54, "C13–F14": 1.35, "C13–F15": 1.36, "C13–F16": 1.35}, "bader_charge_e": -0.46, "bader_charges_e": {"B1": 1.55, "O3": -1.28, "C4": 0.49, "C5": -0.08, "C7": 0.51, "O8": -0.92, "C9": 1.75, "F10": -0.64, "F11": -0.61, "F12": -0.64, "C13": 1.76, "F14": -0.63, "F15": -0.64, "F16": -0.61}, "work_function_eV": {"clean": 5.75, "with_it": 5.96}, "d_band_centre_of_the_bonded_atoms_when_clean_eV": -2.13, "largest_move_of_a_slab_atom_Å": 0.27, "wavenumbers_cm-1": "49 59 64 65 73 81 113 143 163 196 220 224 252 305 311 388 400 400 458 477 499 510 528 551 567 605 662 689 725 742 759 792 915 952 982 1035 1071 1083 1091 1097 1141 1174 1198 1211 1236 1364 2524 3020", "poses_and_their_eV_above_it_on_the_structures_mesh": [["B to 1 Ir; C to 1 Ir (×3); O to 1 Ir", 0.0], ["B to 1 Ir; C to 1 Ir (×2); O to 1 Ir", 0.09]], "structure_Å": "B1 0.00 0.00 2.14; H2 -0.24 0.99 2.78; O3 0.45 -1.06 2.88; C4 0.76 -2.31 2.38; C5 2.12 -2.73 2.15; H6 2.37 -3.76 2.45; C7 3.30 -1.82 2.07; O8 3.00 -0.48 1.99; C9 4.33 -2.06 3.19; F10 4.69 -3.37 3.25; F11 3.78 -1.74 4.39; F12 5.44 -1.32 3.03; C13 -0.12 -3.30 3.17; F14 -1.44 -3.04 3.01; F15 0.10 -4.60 2.83; F16 0.16 -3.19 4.49; Ir(s) -0.27 -0.09 0.08; Ir(s) 1.04 -2.53 0.26; Ir(s) 3.88 -2.45 0.09; Ir(s) 2.52 -0.07 0.06"}, "doubts": ["Some of these results are doubtful; see the notes after them."], "notes_on_the_results": {"doubts": ["In DFT 3 of its 5 starts didn't stay whole, and the lowest of those became BOC(CF3)(CHC(CF3)(O))* + H*, so this minimum may be a high and short-lived one, whose energy is no guide to how strongly the face binds it."]}, "run_times": ["a search for a fragment's poses with the learned potential PET-MAD (166 atoms): 1,361 s on 16 vCPUs (AMD EPYC).", "relaxations with a learned potential, and not DFT (166 atoms): 25 s on one shared H100.", "rev-vdW-DF2 relaxation of a slab, 6 runs (150 to 166 atoms): 177 to 2,725 s each on 16 vCPUs (AMD EPYC, Intel Xeon).", "a run of the DFT code that needed more memory, 3 runs (150 to 166 atoms): 260 to 1,143 s each on 16 vCPUs (AMD EPYC, Intel Xeon).", "rev-vdW-DF2 single point on a slab, with a search for lower electronic states, 3 runs (150 to 166 atoms): 661 to 1,720 s each on 32 vCPUs (AMD EPYC, Intel Xeon).", "r²SCAN+rVV10 single point on a slab, with a search for lower electronic states, 2 runs (150 to 166 atoms): 475 to 888 s each on 16 vCPUs (AMD EPYC).", "optB88-vdW single point on a slab, with a search for lower electronic states, 2 runs (150 to 166 atoms): 189 to 271 s each on 16 vCPUs (AMD EPYC).", "RPBE single point on a slab, with a search for lower electronic states, 2 runs (150 to 166 atoms): 123 to 239 s each on 16 vCPUs (AMD EPYC).", "rev-vdW-DF2 single point on a slab, with a search for lower electronic states (150 atoms): 111 s on 16 vCPUs (AMD EPYC).", "rev-vdW-DF2 force constants of an adsorbate by finite differences in the DFT code, 3 runs (166 atoms): 1,626 to 4,656 s each on 16 vCPUs (AMD EPYC, Intel Xeon)."]}